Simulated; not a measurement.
{"formula": "SrLaAgTe3", "space_group": "Cmcm", "property": "infrared spectrum", "method": {"name": "r²SCAN+rVV10, from the harmonic vibrations at Γ and the Born charges, with the response to a field in r²SCAN", "program": "dft", "known_error": "In our tests of r²SCAN on 200 measured infrared and Raman lines of 41 crystals, half of the frequencies were within 1.6% and nine in ten within 7%, soft ones worst, but no intensity was compared with a measurement."}, "notes": ["By symmetry, the optical modes are 5Ag + 4B1g + B2g + 5B3g, seen in Raman spectra alone; 6B1u + 6B2u + 4B3u, seen in infrared spectra alone; and 2Au, seen in neither.", "Only a few kinds of bond are examined in naming a mode's motion, so it may also stretch others.", "The lines are at their harmonic, transverse frequencies. Stability away from Γ wasn't calculated. Intensities are areas, averaged over directions and for a mole of the formula as it's written. A relative one has the largest as 100, and is null where symmetry forbids the line. Brackets give the direction of the field that is absorbed. Only the main shares of the kinetic energy are given.", "The values leave out spin–orbit coupling.", "The remaining notes are on the crystal's structure and ground state.", "r²SCAN+rVV10 puts Cu's and Ag's filled d levels too high, so such a compound's gap is typically 0.6 to 1.1 eV too narrow, and can close.", "With spin–orbit coupling a gap in r²SCAN+rVV10 is usually too narrow, so it needn't be nearer the real one than the gap without."], "caution": "Some of these results are doubtful; see the notes after them.", "values": {"infrared_active_lines": 16, "strongest_line_cm-1": 121, "its_intensity_km_per_mol": 215, "total_intensity_km_per_mol": 1035, "highest_polar_longitudinal_frequency_cm-1": 164, "lines": [{"frequency_cm-1": 29, "symmetry": "B1u (∥ c)", "relative_intensity": 3, "raman_active": false, "kinetic_energy": "Te 45%, La 30%, Sr 24%"}, {"frequency_cm-1": 43, "symmetry": "B1g", "relative_intensity": null, "raman_active": true, "kinetic_energy": "Ag 54%, Te 36%"}, {"frequency_cm-1": 45, "symmetry": "Au", "relative_intensity": null, "raman_active": false, "kinetic_energy": "Te 58%, La 42%"}, {"frequency_cm-1": 47, "symmetry": "B3g", "relative_intensity": null, "raman_active": true, "kinetic_energy": "Te 50%, Sr 25%, Ag 25%"}, {"frequency_cm-1": 50, "symmetry": "Ag", "relative_intensity": null, "raman_active": true, "kinetic_energy": "Te 45%, Ag 44%"}, {"frequency_cm-1": 53, "symmetry": "B3u (∥ a)", "relative_intensity": 0, "raman_active": false, "kinetic_energy": "Ag 50%, Te 37%"}, {"frequency_cm-1": 60, "symmetry": "B1u (∥ c)", "relative_intensity": 2, "raman_active": false, "kinetic_energy": "Te 48%, Ag 33%, La 19%"}, {"frequency_cm-1": 63, "symmetry": "B2u (∥ b)", "relative_intensity": 6, "raman_active": false, "kinetic_energy": "Te 45%, Ag 34%, La 15%"}, {"frequency_cm-1": 69, "symmetry": "B3g", "relative_intensity": null, "raman_active": true, "kinetic_energy": "Sr 40%, Ag 40%, Te 20%"}, {"frequency_cm-1": 75, "symmetry": "B1g", "relative_intensity": null, "raman_active": true, "kinetic_energy": "Te 44%, Sr 39%, Ag 17%"}, {"frequency_cm-1": 83, "symmetry": "Ag", "relative_intensity": null, "raman_active": true, "kinetic_energy": "Sr 60%, Te 31%"}, {"frequency_cm-1": 86, "symmetry": "B1u (∥ c)", "relative_intensity": 36, "raman_active": false, "kinetic_energy": "Sr 63%, Te 23%"}, {"frequency_cm-1": 89, "symmetry": "B3u (∥ a)", "relative_intensity": 0, "raman_active": false, "kinetic_energy": "Sr 60%, La 29%"}, {"frequency_cm-1": 92, "symmetry": "B2u (∥ b)", "relative_intensity": 35, "raman_active": false, "kinetic_energy": "Te 45%, Sr 44%"}, {"frequency_cm-1": 92, "symmetry": "B2g", "relative_intensity": null, "raman_active": true, "kinetic_energy": "Te 100%"}, {"frequency_cm-1": 105, "symmetry": "B3g", "relative_intensity": null, "raman_active": true, "kinetic_energy": "Te 88%"}, {"frequency_cm-1": 106, "symmetry": "B1g", "relative_intensity": null, "raman_active": true, "kinetic_energy": "Te 60%, Sr 29%"}, {"frequency_cm-1": 106, "symmetry": "B2u (∥ b)", "relative_intensity": 14, "raman_active": false, "kinetic_energy": "La 51%, Ag 20%, Sr 15%"}, {"frequency_cm-1": 107, "symmetry": "Au", "relative_intensity": null, "raman_active": false, "kinetic_energy": "La 58%, Te 42%"}, {"frequency_cm-1": 112, "symmetry": "B1u (∥ c)", "relative_intensity": 91, "raman_active": false, "kinetic_energy": "Te 41%, La 30%, Ag 28%", "motion": "stretches Ag–Te"}, {"frequency_cm-1": 113, "symmetry": "B3u (∥ a)", "relative_intensity": 81, "raman_active": false, "kinetic_energy": "Te 52%, La 32%"}, {"frequency_cm-1": 115, "symmetry": "Ag", "relative_intensity": null, "raman_active": true, "kinetic_energy": "Te 79%, Sr 21%"}, {"frequency_cm-1": 120, "symmetry": "B1g", "relative_intensity": null, "raman_active": true, "kinetic_energy": "Te 60%, Sr 21%, Ag 19%", "motion": "stretches Ag–Te"}, {"frequency_cm-1": 121, "symmetry": "B2u (∥ b)", "relative_intensity": 41, "raman_active": false, "kinetic_energy": "Te 72%, Sr 19%"}, {"frequency_cm-1": 121, "symmetry": "B3u (∥ a)", "relative_intensity": 100, "raman_active": false, "kinetic_energy": "Te 56%, Sr 22%, Ag 16%", "motion": "stretches Ag–Te"}, {"frequency_cm-1": 123, "symmetry": "Ag", "relative_intensity": null, "raman_active": true, "kinetic_energy": "Te 81%"}, {"frequency_cm-1": 125, "symmetry": "B3g", "relative_intensity": null, "raman_active": true, "kinetic_energy": "Te 82%, Sr 18%"}, {"frequency_cm-1": 127, "symmetry": "B1u (∥ c)", "relative_intensity": 31, "raman_active": false, "kinetic_energy": "Te 53%, La 40%"}, {"frequency_cm-1": 133, "symmetry": "Ag", "relative_intensity": null, "raman_active": true, "kinetic_energy": "Te 63%, Ag 37%", "motion": "stretches Ag–Te"}, {"frequency_cm-1": 133, "symmetry": "B3g", "relative_intensity": null, "raman_active": true, "kinetic_energy": "Te 60%, Ag 35%", "motion": "stretches Ag–Te"}, {"frequency_cm-1": 140, "symmetry": "B1u (∥ c)", "relative_intensity": 3, "raman_active": false, "kinetic_energy": "La 50%, Te 37%"}, {"frequency_cm-1": 143, "symmetry": "B2u (∥ b)", "relative_intensity": 8, "raman_active": false, "kinetic_energy": "Te 38%, La 35%, Ag 26%", "motion": "stretches Ag–Te"}, {"frequency_cm-1": 148, "symmetry": "B2u (∥ b)", "relative_intensity": 31, "raman_active": false, "kinetic_energy": "La 62%, Te 33%"}]}, "structure": {"cell": {"a": 4.508, "b": 14.776, "c": 11.766}, "sites": [["Ag", "4c", 0, 0.4744, 0.25], ["Sr", "4c", 0, 0.7579, 0.25], ["La", "4a", 0, 0, 0], ["Te", "4c", 0, 0.0909, 0.25], ["Te", "8f", 0, 0.3536, 0.0668]], "relaxed_in": "r²SCAN+rVV10", "starting_structure": "a calculated one from the Alexandria database"}, "ground_state": {"method": "r²SCAN+rVV10", "program": "dft", "energy_above_hull_meV_per_atom": 15, "magnetic_order": "none"}, "notes_on_the_results": {"notes": ["The second strongest line, at 112 cm⁻¹, is 91% as strong as the strongest, so a small error could make them change places.", "The Born charges, as means over directions and each element's atoms, are 0.60 for Ag, 2.89 for Sr, 3.81 for La and −2.43 for Te. A line's dipole needn't follow from the mean Born charges, since their principal values run from 2.63 to 4.43 for La and from −3.10 to −1.77 for Te."]}, "run_times": {"this_property": ["r²SCAN+rVV10 finite-difference Γ-point phonons with their ground state (12 atoms, 48 k-points): 1.7 min on 16 vCPUs (AMD EPYC).", "r²SCAN DFPT permittivity and Born charges with their ground state (12 atoms, 48 k-points, further k-points of its own for the field's response): 70 s on 16 vCPUs (AMD EPYC).", "Together these used 46 vCPU-minutes."]}}